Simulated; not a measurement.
{"title": "A matched pair for the selective deposition of Mo: Mo(cht)(CO)₃, with no inhibitor, on TaN(100) and on SiO₂", "precursor": "Mo(cht)(CO)₃ [tricarbonyl(cycloheptatriene)molybdenum]", "co-reactant": "H₂ [hydrogen]", "series": ["Selective deposition: Mo(cht)(CO)₃ [tricarbonyl(cycloheptatriene)molybdenum], with no inhibitor, on two surfaces. The first is each member in turn, and the second is amorphous SiO₂ with 4.1 OH per nm²", "Selective deposition: each precursor, with no inhibitor, on two surfaces. The first is bare cubic TaN(100), distorted, and the second is amorphous SiO₂ with 4.1 OH per nm²"], "method": "Plane-wave PAW DFT, on periodic slabs. Learned potentials quenched any glass and proposed the poses and paths, and r²SCAN+rVV10 refined the lowest, so it gives the structures, bond lengths and charges. The other functionals' energies are single points on those structures, with hybrids only where the slab has a gap. A lower pose or path may exist, and only a few sorts of first reaction were searched.", "known_errors": "Such calculations failed our test of whether they predict a measured selectivity. A kinetic rule, which we fixed beforehand, turned their energies into a call of growth on one surface, on the other, or with no selectivity. It was right for 22 of 50 published cases (44%), where always saying “no selectivity” is right for 25. Of the 25 selective cases it got 6 and had 3 backwards, and it called 9 of the other 25 selective. Where all the functionals agreed it was right for 19 of 38. On 24 further cases it got 11, as does that same guess. This tests the slabs, the energies and that rule together, and says nothing of any one energy's accuracy. The simpler comparisons of rates that are given here weren't tested themselves, and neither they nor the methods' agreement should be read as a forecast of whether or where a film grows. Each surface is one small, ideal patch, which is taken to stay as it is. A rate is that of the most reactive site that was found, however scarce, so a face with few such sites can seem as reactive as one with many. Steps, grain boundaries, dirt, later reactions, the precursor's decomposition in the gas and the growth of nuclei are left out, so a ratio of first steps' rates isn't a film's selectivity. This method's transition states missed our check against measurements: r²SCAN+rVV10 put 18 of 19, mostly of small molecules on silicon and metals, lower against the gas than experiments do, and was off by 0.38 eV on average (76% of their mean size, or 3.7 decades in a rate at 250 °C), and rev-vdW-DF2 by 0.30 eV (59%). A second check judged r²SCAN+rVV10's mean errors by pass marks that we fixed beforehand. Its measurements are mostly of small molecules, and its desorptions mostly of weakly bound ones, near 200 K. The 55 free-energy barriers to desorption from metals were 22% off, mostly too high, which passes, but is no better than guessing one value for all (rev-vdW-DF2 was 30% off, mostly too low, and misses). Without Au and Ag r²SCAN+rVV10's error is 32%, which would miss. The 31 on bare oxides and graphite were 18% off, which passes (rev-vdW-DF2 was 29% off, and misses). The 20 prefactors of desorption were 1.5 decades off, mostly too high, which only just passes, but is no better than guessing one value for all. The 16 free-energy barriers to a first reaction on metals were 26% off, mostly too low, which misses (rev-vdW-DF2 was 26% off, mostly too low, and misses). The 14 free-energy barriers to a layer's decomposition on metals were 51% off, mostly too high, which misses, and is no better than guessing one value for all (rev-vdW-DF2 was 50% off, and misses). The worst was four times too high, in a perfect layer that left its fragments no free site, and 3 more layers gave no value. The 10 chances that a precursor reacts at a collision were 4.2 decades off, too high in 8, which misses, and is no better than guessing one value for all (rev-vdW-DF2 was 4.0 decades off, too high in 8, and misses). About half of those references are our estimates from the dose that saturates a face, whereas the calculation is for its best site. The 12 chances that H₂ or CH₄ reacts at a collision with a metal were 1.6 decades off, too high in 12, which passes (rev-vdW-DF2 was 1.0 decades off, too high in 10, and passes). The 43 full layers' densities were 27% off, which misses. On metals the outcome was right for 42 of 43 molecules that react on heating, and 18 of 27 that leave whole, which misses. Another 5 of its slowest cases hadn't ended. No rate was checked for a precursor of Mo, Ru or Hf, on a native oxide, or for any precursor on a layer. The TaN(100) slab isn't in its lowest form. The values here count from the slab as it was prepared, unless they say otherwise. We didn't test whether a state has taken a lower form. Our TaN(100) has only three planes, which may be too few. The SiO₂ slab isn't in its lowest form. The values here count from the slab as it was prepared, unless they say otherwise.", "definitions": "Energies are electronic ones, in eV, with no zero-point term. A binding energy, a top and a reaction energy count from the surface and the molecule apart, and are negative where they lie lower. A reaction's top is its highest saddle, or what stands in for one, and its products may lie higher still. Its barrier is that top above the whole molecule's bound state, as it's given. No barrier was searched between that state and the gas or a path's start, so the desorption barrier is taken as the binding's size. A reaction's values are those of the site where its path was followed, and its product may lie lower at another. A table of the fastest reaction's rates takes each method's own fastest at each temperature. A star marks what is bound to the surface, and ·H a molecule or ligand that has taken up a hydrogen.", "rates": {"about": "Rates are by transition-state theory, from each named method's energies on r²SCAN+rVV10's structures, with a value for each temperature. The spread is the range of the methods' logarithms. rev-vdW-DF2 and optB88-vdW are close kin, so their agreement shows little. Gases are ideal, with their translation, rigid rotation, symmetry number and spin. Calculated vibrations are r²SCAN+rVV10's harmonic ones, of the whole molecule and of the surface's light atoms that it engages. A small imaginary one counts as real, and any under 50 cm⁻¹ is raised to that. Estimated vibrations come from a rule of ours, which turns a gas's rigid motions into soft vibrations and is fitted to calculated ones, so their prefactors are only typical ones. On 919 calculated states, most of them outside that fit, it misses the free energy's thermal part by 12% on average (about 13-fold in a rate at 280 °C), and by far more with bulky ligands, so it's shifted to match a like calculated state where there is one. Where H₂ meets a precursor's fragment, the estimate for a top or an added product is instead the median of the like calculated ones, which misses those by 7% on average. Every site is taken to cover 0.2 nm², to match the calculated one, to ignore its neighbours and to trap each molecule that strikes it while it's empty. Desorption follows from that by detailed balance. “At once” marks a constant over kT/h, about 10¹³ s⁻¹, where this theory fails and no spread is given. A reaction's rate is how fast an unreacted site is converted for good, if that were its only reaction. A product can fall back until its by-product leaves, or until a further step uses it up, which is assumed to take a second. Only the time that a site spends unreacted is counted, so a rate can exceed that step's. An H atom that splits off an arriving molecule on a metal is assumed not to return. The rate includes the wait for a molecule, so it can't exceed the collisions, and methods that all reach that limit may still differ on the barrier. Tunnelling, other conformers and a weakly bound molecule's free gliding are left out, so the spread isn't the whole error. These are single steps on an ideal face, and not rates of growth.", "celsius": [150, 250, 350], "pressures_Pa": {"precursor": 10, "co-reactant": 100}}, "surfaces": {"TaN(100)": {"is": "bare cubic TaN(100), distorted", "note": "Real cubic TaN has vacancies. This perfect, thin slab distorts, which lifts one top N in four and lowers the energy by about 0.17 eV for each top Ta. That pattern is this cell's, not a measured one, and an adsorbate can change it.", "work_function_eV": {"r²SCAN+rVV10": 3.34}}, "SiO₂": {"is": "amorphous SiO₂ with 4.1 OH per nm²", "note": "This is one patch of 1.5 nm² of one glass, whose sites differ from each other and from other patches'. It has strained small rings, and hollows about 5 Å deep.", "slab's_band_edges_from_the_vacuum_eV": {"r²SCAN+rVV10": {"highest_filled": -8.15, "lowest_empty": -1.93}, "HSE06-D3(BJ)": {"highest_filled": -9.09, "lowest_empty": -1.75}}}}, "precursor_on_the_clean_surfaces": {"TaN(100)": {"cell": "1.54 nm², 96 atoms before the gas, 3×3 k-points and 540 eV", "doubts": ["Some of these results are doubtful; see the notes after them."], "whole_molecule": {"held_by": "2 bonds between its O and the face's Ta and 4 bonds between its C and the face's Ta", "shortest_distances_Å": {"its O to the face's Ta": 2.07, "its C to the face's Ta": 2.23}, "its_most_stretched_bond": "Mo–C, by 29%", "bader_charge_of_the_bound_molecule_e": -1.98, "binding_energy_eV": {"r²SCAN+rVV10": -3.82, "rev-vdW-DF2": -3.23, "optB88-vdW": -3.39, "spread": "0.59 eV (15%)"}, "vibrations": "calculated", "desorption": {"log10_prefactor_per_second_at_250_C": 21.0, "log10_rate_constant_per_second": {"r²SCAN+rVV10": [-24.7, -16.0, -10.0], "rev-vdW-DF2": [-17.6, -10.2, -5.2], "optB88-vdW": [-19.5, -11.8, -6.5], "spread": [7.1, 5.8, 4.8]}}}, "fastest_reaction_by_r²SCAN+rVV10_at_250_C": {"equation": "Mo(cht)(CO)₃ → C₁₀H₇MoO₃* + H*, by C–H scission, on the face's metal atoms", "doubts": ["Some of these results are doubtful; see the notes after them."], "sort": "scission of one of its C–H bonds on the face's metal atoms", "lengths_at_its_top_Å": {"C–H, parting": 1.62}, "bader_charge_of_the_gas's_atoms_at_its_end_e": -2.29, "barrier_eV": {"r²SCAN+rVV10": 0.93, "rev-vdW-DF2": 0.96, "optB88-vdW": 0.96, "spread": "0.03 eV (3%)"}, "top_eV": {"r²SCAN+rVV10": -2.9, "rev-vdW-DF2": -2.27, "optB88-vdW": -2.43, "spread": "0.63 eV (22%)"}, "reaction_energy_eV": {"r²SCAN+rVV10": -3.86, "rev-vdW-DF2": -3.22, "optB88-vdW": -3.45, "spread": "0.64 eV (17%)"}, "vibrations": "calculated", "log10_prefactor_per_second_at_250_C": 13.4, "notes_on_the_results": {"doubts": ["By r²SCAN+rVV10 at 250 °C its H could return within a second, so its rate holds only if that H is carried off."]}}, "log10_rate_of_the_fastest_reaction_per_site_per_second": {"r²SCAN+rVV10": [3.4, 4.1, 4.1], "rev-vdW-DF2": [3.1, 4.1, 4.1], "optB88-vdW": [3.1, 4.1, 4.1], "spread": [0.3, 0.0, 0.0]}, "other_reactions": [{"equation": "Mo(cht)(CO)₃ → Mo(cht)(CO)₂* + CO*", "doubts": ["Some of these results are doubtful; see the notes after them."], "r²SCAN+rVV10": {"reaction_energy_eV": -3.1}, "notes_on_the_results": {"doubts": ["At 250 °C its product mostly falls back.", "Its reaction energy is that of a lower form of the product, to which no way was calculated."]}}, {"equation": "Mo(cht)(CO)₃ → MoC₁₀H₈O₃*, with new covalent bonds", "doubts": ["Some of these results are doubtful; see the notes after them."], "r²SCAN+rVV10": {"top_eV": -2.14, "reaction_energy_eV": -3.64}, "notes_on_the_results": {"doubts": ["Its reaction energy is that of a lower form of the product, to which no way was calculated."]}}], "notes_on_the_results": {"doubts": ["The bound molecule has a bond far longer than in the gas (Mo–C, by 29%), so it's only loosely called whole.", "The single point of the bound molecule has a force of 0.22 eV/Å, where the run that made its structure had 0.02. That run had no spin, and the single point has moments.", "The program warned of the electronic state or energy of the bound molecule (changed order)."]}}, "SiO₂": {"cell": "1.45 nm², 101 atoms before the gas, 1×1 k-points and 540 eV", "doubts": ["The loss of its triene wasn't among the sorts that were searched, and might be faster than any that is given."], "whole_molecule": {"held_by": "2 hydrogen bonds between its O and the face's H", "shortest_distances_Å": {"its O to the face's H": 1.8}, "its_most_stretched_bond": "Mo–C, by 3%", "bader_charge_of_the_bound_molecule_e": 0.03, "binding_energy_eV": {"r²SCAN+rVV10": -1.15, "rev-vdW-DF2": -1.04, "optB88-vdW": -1.39, "HSE06-D3(BJ)": -1.27, "ωB97M-V": -1.16, "spread": "0.35 eV (30%)"}, "vibrations": "calculated", "desorption": {"log10_prefactor_per_second_at_250_C": 19.2, "log10_rate_constant_per_second": {"r²SCAN+rVV10": [6.8, 9.2, 10.8], "rev-vdW-DF2": [8.1, 10.3, 11.7], "optB88-vdW": [4.0, 6.9, 8.8], "HSE06-D3(BJ)": [5.3, 8.0, 9.8], "ωB97M-V": [6.7, 9.1, 10.7], "spread": [4.1, 3.4, 2.9]}}}, "fastest_reaction_by_r²SCAN+rVV10_at_250_C": {"equation": "O–H* + Mo(cht)(CO)₃ → O–Mo(CO)₃(cht·H)*", "doubts": ["Some of these results are doubtful; see the notes after them."], "sort": "addition of the face's O–H to its cht ligand and its Mo", "lengths_at_its_top_Å": {"O–H, parting": 1.39, "H–C, forming": 1.4, "Mo–O, forming": 3.32}, "bader_charge_of_the_gas's_atoms_at_its_end_e": 0.75, "barrier_eV": {"r²SCAN+rVV10": 1.2, "rev-vdW-DF2": 1.09, "optB88-vdW": 1.13, "HSE06-D3(BJ)": 1.25, "ωB97M-V": 1.19, "spread": "0.16 eV (13%)"}, "top_eV": {"r²SCAN+rVV10": 0.05, "rev-vdW-DF2": 0.05, "optB88-vdW": -0.26, "HSE06-D3(BJ)": -0.03, "ωB97M-V": 0.03, "spread": "0.31 eV"}, "reaction_energy_eV": {"r²SCAN+rVV10": -1.12, "rev-vdW-DF2": -1.01, "optB88-vdW": -1.33, "HSE06-D3(BJ)": -1.15, "ωB97M-V": -1.28, "spread": "0.32 eV (29%)"}, "vibrations": "calculated", "log10_prefactor_per_second_at_250_C": 13.8, "notes_on_the_results": {"doubts": ["By r²SCAN+rVV10 at 250 °C its product mostly falls back, so its rate rests on the assumed further step, and would be higher if that is quicker.", "A path with a saddle 0.14 eV lower was passed over, for its poorer product or its other stages."]}}, "log10_rate_of_the_fastest_reaction_per_site_per_second": {"r²SCAN+rVV10": [-2.2, -4.4, -5.9], "rev-vdW-DF2": [-3.4, -5.5, -6.8], "optB88-vdW": [0.0, -2.3, -4.2], "HSE06-D3(BJ)": [-1.8, -4.1, -5.7], "ωB97M-V": [-1.5, -2.8, -4.5], "spread": [3.4, 3.2, 2.6]}, "other_reactions": [{"equation": "Mo(cht)(CO)₃ → Mo(cht)(CO)₂* + CO", "r²SCAN+rVV10": {"top_eV": 0.68, "reaction_energy_with_the_by_product_in_the_gas_eV": 0.73}}]}}, "co_reactant_on_the_clean_surface": {"TaN(100)": {"cell": "1.54 nm², 96 atoms before the gas, 3×3 k-points and 510 eV", "doubts": ["Some of these results are doubtful; see the notes after them."], "whole_molecule": {"held_by": "no bond or hydrogen bond, going by distances", "shortest_distances_Å": {"its H to the face's Ta": 2.24}, "bader_charge_of_the_bound_molecule_e": 0.0, "binding_energy_eV": {"r²SCAN+rVV10": -0.19, "rev-vdW-DF2": -0.08, "optB88-vdW": -0.08, "spread": "0.11 eV (58%)"}, "vibrations": "calculated", "desorption": {"log10_rate_constant_per_second": {"r²SCAN+rVV10": ["at once", "at once", "at once"], "rev-vdW-DF2": ["at once", "at once", "at once"], "optB88-vdW": ["at once", "at once", "at once"]}}}, "fastest_reaction_by_r²SCAN+rVV10_at_250_C": {"equation": "H₂ → H* + H*, on the face's metal atoms", "doubts": ["Some of these results are doubtful; see the notes after them."], "sort": "scission of its H–H bond on the face's metal atoms", "lengths_at_its_top_Å": {"H–H, parting": 1.07}, "bader_charge_of_the_gas's_atoms_at_its_end_e": -0.92, "barrier_eV": {"r²SCAN+rVV10": 0.33, "rev-vdW-DF2": 0.38, "optB88-vdW": 0.4, "spread": "0.07 eV (21%)"}, "top_eV": {"r²SCAN+rVV10": 0.13, "rev-vdW-DF2": 0.3, "optB88-vdW": 0.32, "spread": "0.19 eV (146%)"}, "reaction_energy_eV": {"r²SCAN+rVV10": -1.17, "rev-vdW-DF2": -0.83, "optB88-vdW": -0.94, "spread": "0.34 eV (29%)"}, "vibrations": "calculated", "log10_prefactor_per_second_at_250_C": 12.2, "notes_on_the_results": {"doubts": ["By r²SCAN+rVV10 at 250 °C its H could return within a second, so its rate holds only if that H is carried off."]}}, "log10_rate_of_the_fastest_reaction_per_site_per_second": {"r²SCAN+rVV10": [2.4, 2.7, 2.9], "rev-vdW-DF2": [0.4, 1.1, 1.5], "optB88-vdW": [0.2, 0.9, 1.4], "spread": [2.2, 1.8, 1.5]}, "other_reactions": [{"equation": "H₂ → H* + H*, with one H going to the face's N", "r²SCAN+rVV10": {"top_eV": 0.4, "reaction_energy_eV": -0.54}, "notes_on_the_results": {"doubts": ["At 250 °C its product mostly falls back."]}}], "notes_on_the_results": {"doubts": ["The single point of the bound molecule has a force of 0.13 eV/Å, where the run that made its structure had 0.02. That run had no spin, and the single point has moments."]}}}, "comparison": {"about": "These are calculated steps on ideal slabs, and no forecast of whether or where a film grows, even where the methods agree. A rule that we built on such steps called 22 of 50 published cases of selective deposition rightly (44%), where always saying “no selectivity” gets 25. What follows comes from the same states as the rates above. The precursor's uptake is how often an empty site gains it for at least a second. Where the bound molecule stays that long, every collision is assumed to count, less any that a calculated saddle before that state turns back. Otherwise it's the collisions times the chance of its likeliest reaction that leaves its central atom there. It has a range where a product can fall back or carry that atom off, or where the whole molecule, if it ignored its neighbours, would fill most sites but leaves within a second, as the further step that uses that state up takes a second or no time. Where r²SCAN+rVV10 has a by-product leave within that second, its calculated exit is the further step, and gives no range.", "log10_of_the_precursor's_uptake_on_TaN(100)_over_that_on_SiO₂": {"r²SCAN+rVV10": [6.4, "5.8 to 8.5", "5.7 to 10.0"], "rev-vdW-DF2": ["5.8 to 7.6", "5.8 to 9.6", "5.7 to 11.0"], "optB88-vdW": ["0.0 to 3.7", "2.8 to 6.5", "3.2 to 8.3"], "spread": [6.4, 3.1, 2.7]}, "at_250_C": "By r²SCAN+rVV10, on TaN(100) the precursor binds by 3.8 eV and stays, and is assumed to be taken up at every collision, which is an upper limit, as any barrier on its way in is left out. On TaN(100) its bound state already has a bond far longer than in the gas, and so is partly reacted. On SiO₂ the precursor is taken up by reacting (O–H* + Mo(cht)(CO)₃ → O–Mo(CO)₃(cht·H)*), at about 10^-4 s⁻¹, or at about 10^-2 s⁻¹ if that product, which can fall back, is used up at once. On SiO₂ that reaction may have an easier way than the one that is given, so the rate may be too low. Its calculated uptake is at least tenfold faster on TaN(100) by all 3 methods."}, "run_times": {"about": "Measured hours of all the calculations that this pair draws on, most of which other records share. A card is a GPU.", "programs": ["dft", "dft", "PET-MAD-S 1.6.0", "simple-dftd3 1.7"], "r²SCAN+rVV10": {"core_hours": 3492.69}, "rev-vdW-DF2": {"core_hours": 150.26}, "optB88-vdW": {"core_hours": 142.63}, "HSE06-D3(BJ)": {"core_hours": 26.84, "card_hours": 0.04}, "ωB97M-V": {"core_hours": 121.61, "card_hours": 0.1}, "searches, and other runs": {"core_hours": 558.25, "card_hours": 0.24}}}